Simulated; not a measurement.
{"formula": "Ni3Cr2V(PO4)6", "space_group": "R3", "property": "magnetic ground state among collinear orders", "method": {"name": "r²SCAN+U (U = 2.4 eV on Ni, 1 eV on Cr and 1 eV on V)", "program": "dft", "known_error": "On oxides and halides with a U in our tests, it told rightly whether a magnet has a net moment or is an antiferromagnet in 158 of 184, missed measured ordered moments by 0.3 μB on average, and gave an order to 10 of 11 that really have none. Its competing phases and elements may have used any of our builds. Put on one zero, their energies agreed within 0.13 meV per atom in nine of ten, but about one magnetic run in fifty ended in another state."}, "notes": ["The moments are spins alone, and a site's is that within a sphere whose radius is about 0.4 of its atom's shortest bond.", "A label such as Ni1 counts that element's sites, in the structure's order.", "The polarisation is averaged over about 0.1 eV."], "caution": "Some of these results are doubtful; see the notes after them.", "structure": {"cell": {"a": 8.517, "c": 19.822}, "sites": [["Ni", "3a", 0, 0, 0], ["Ni", "3a", 0, 0, 0.2152], ["Ni", "3a", 0, 0, 0.4987], ["Cr", "3a", 0, 0, 0.3598], ["Cr", "3a", 0, 0, 0.8559], ["V", "3a", 0, 0, 0.7087], ["P", "9b", -0.0029, 0.7013, 0.1069], ["P", "9b", 0.0346, 0.366, 0.2708], ["O", "9b", -0.0082, 0.7892, 0.1714], ["O", "9b", -0.0004, 0.8352, 0.7812], ["O", "9b", 0.0188, 0.1902, 0.6661], ["O", "9b", 0.0134, 0.1829, 0.292], ["O", "9b", 0.1433, 0.6892, 0.7108], ["O", "9b", 0.1477, 0.4528, 0.2104], ["O", "9b", 0.1639, 0.6762, 0.0944], ["O", "9b", 0.1661, 0.4868, 0.5934]], "relaxed_in": "r²SCAN+U (U = 2.4 eV on Ni, 1 eV on Cr and 1 eV on V)", "starting_structure": "a calculated one from the Materials Project"}, "values": {"magnetic_order": "ferrimagnetic", "kind_of_order_is_decided_in_this_method": false, "net_moment_μB_per_formula_unit": 3.0, "magnetisation_T": 0.084, "site_moments_μB": {"Ni1": -1.8, "Ni2": -1.76, "Ni3": 1.59, "Cr1": 2.46, "Cr2": 2.52, "O1": -0.07, "O5": -0.09, "O8": -0.03}, "spin_polarisation_at_fermi_level_percent": 100, "whole_band_gap_of_the_insulating_spin_eV": 1.5, "list_of_orders": [{"order": "parallel spins", "energy_meV_per_magnetic_atom": 0}, {"order": "spins opposed in none of the Cr1–Ni3 pairs at 2.75 Å, all of the Cr2–Ni1 pairs at 2.85 Å, none of the Cr1–Ni2 pairs at 2.86 Å and none of the Ni1–Ni2 pairs at 4.27 Å", "energy_meV_per_magnetic_atom": 1.8}, {"order": "spins opposed in all of the Cr1–Ni3 pairs at 2.75 Å, none of the Cr2–Ni1 pairs at 2.85 Å, none of the Cr1–Ni2 pairs at 2.86 Å and all of the Ni1–Ni2 pairs at 4.27 Å", "energy_meV_per_magnetic_atom": 3.2}, {"order": "Cr opposed to Ni (spins opposed in all of the Cr1–Ni3 pairs at 2.75 Å, all of the Cr2–Ni1 pairs at 2.85 Å, all of the Cr1–Ni2 pairs at 2.86 Å and none of the Ni1–Ni2 pairs at 4.27 Å)", "energy_meV_per_magnetic_atom": 3.7}, {"order": "the ground state's order (spins opposed in none of the Cr1–Ni3 pairs at 2.75 Å, all of the Cr2–Ni1 pairs at 2.85 Å, all of the Cr1–Ni2 pairs at 2.86 Å and none of the Ni1–Ni2 pairs at 4.27 Å)", "energy_meV_per_magnetic_atom": 4.9}]}, "ground_state": {"method": "r²SCAN+U", "program": "dft", "energy_above_hull_meV_per_atom": 114}, "notes_on_the_results": {"notes": ["By their coarse meshes of k-points, the list's energies can be several meV off.", "The magnetic order is undecided, since the lowest states are too close to rank with confidence. One of them has a net moment of 5.0 μB per formula unit, and the values are for another. Spins are parallel out to 2.75 Å, and opposed in all of the Cr2–Ni1 pairs at 2.86 Å and in all of the Cr1–Ni2 pairs at 2.87 Å.", "This is the lowest state found from 18 collinear starts. The list's distances and energies, per Ni or Cr atom, are from rougher runs with fewer k-points, on the structure relaxed from parallel spins. With the two compared states relaxed and with the full k-points, this state lies 0.9 meV per Ni or Cr atom below parallel spins. The list leaves out further states, from +3.8 up.", "The electrons with a U may settle in several states, and this is the lowest that a search found in this cell.", "The ground state's Fermi level lies less than 0.1 eV below a gap of about 1.2 eV, with 1 hole between them for every 36 atoms. It is a half-metal, with its gap in the minority spin.", "The crystal comes out as a metal with its U, which suits insulators: a U favours moments, and an order of charges or orbitals that would open a gap can be missed."]}}